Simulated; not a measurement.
{"formula": "Sr2Al2O5", "space_group": "Ima2", "property": "relaxed structure and formation energy", "method": {"name": "r²SCAN", "program": "dft", "known_error": "On oxides and halides in our tests, it missed measured formation enthalpies by 0.07 eV per atom and volumes by 1% on average. Its competing phases and elements may have used any of our builds. Put on one zero, their energies agreed within 0.13 meV per atom in nine of ten, but about one magnetic run in fifty ended in another state."}, "notes": ["A learned potential took the relaxation's first steps, and DFT finished it. No distortion of lower symmetry was looked for, except any that an order of spins or orbitals brings, so the crystal may be unstable against one.", "The hull is built from a list of measured and predicted phases of these elements, in the same method. Most of those were relaxed by a learned potential and then loosely by DFT, which in a few left the potential's cell as it was.", "A label such as Al1 counts that element's sites, in the structure's order.", "The formation energy is relative to fcc Sr (ferromagnetic in r²SCAN, unlike the real metal; the moments lower that metal by about 8 meV per Sr atom), fcc Al and O₂ molecules.", "Our list of phases has no other structure of this formula, so none was compared.", "The gap in r²SCAN is typically 20 to 30% too narrow, by our tests."], "structure": {"cell": {"a": 14.867, "b": 5.547, "c": 5.423}, "sites": [["Sr", "8c", 0.1116, 0.0122, 0], ["Al", "4a", 0, 0, 0.4963], ["Al", "4b", 0.25, 0.572, 0.0237], ["O", "4b", 0.25, 0.6739, 0.33], ["O", "8c", 0.0072, 0.7478, 0.2474], ["O", "8c", 0.1414, 0.0489, 0.4858]], "relaxed_in": "r²SCAN", "before_relaxation": {"source": "a calculated one from the Alexandria database", "space_group": "Ima2", "cell": {"a": 15.072, "b": 5.597, "c": 5.463}, "sites": [["Sr", "8c", 0.1114, 0.0141, 0], ["Al", "4a", 0, 0, 0.4963], ["Al", "4b", 0.25, 0.5739, 0.0264], ["O", "4b", 0.25, 0.6676, 0.3372], ["O", "8c", 0.0071, 0.7477, 0.2474], ["O", "8c", 0.1421, 0.0482, 0.4848]]}}, "values": {"formation_energy_eV_per_atom": -3.211, "energy_above_hull_meV_per_atom": 52, "cohesive_energy_eV_per_atom": 5.99, "band_gap_eV": 3.57, "gap_is_direct": true, "least_direct_gap_eV": 3.57, "density_g_per_cm3": 4.59, "volume_Å3_per_atom": 12.42, "magnetic_order": "none", "dimensions_of_bonding": 3, "is_polar": true, "nearest_neighbours_Å": {"Al–O": 1.75, "Sr–O": 2.48}, "neighbours": {"Sr": "8 O at 2.48 to 2.83 Å [1 more O at 3.14 Å]", "Al1": "6 O (2 at 1.94, 2 at 1.95 and 2 at 2.12 Å) [AlO₆ octahedron, angles 87 to 93°]", "Al2": "4 O (1 at 1.75 and 3 at 1.76 Å) [AlO₄ tetrahedron, angles 103 to 133°]", "O1": "2 Al at 1.75 and 1.76 Å (145° apart) and 2 Sr at 2.48 Å", "O2": "2 Al at 1.94 and 1.95 Å (174° apart) and 4 Sr (2 at 2.52 and 2 at 2.59 Å)", "O3": "2 Al at 1.76 and 2.12 Å (149° apart) and 3 Sr (1 at 2.48, 1 at 2.68 and 1 at 2.83 Å)"}, "shortest_distances_of_other_pairs_Å": {"Sr–Al": 3.16, "Sr–Sr": 3.32, "Al–Al": 3.35}, "lowest_mixture_of_other_formulas": [{"formula": "Sr3Al4O9", "space_group": "P-1", "share_of_atoms": 0.646, "formation_energy_eV_per_atom": -3.296, "structure_is_by_analogy": true}, {"formula": "Sr10Al6O19", "space_group": "C2/c", "share_of_atoms": 0.353, "formation_energy_eV_per_atom": -3.199, "structure_is_from": "the Materials Project"}], "energy_above_that_mixture_meV_per_atom": 52}, "notes_on_the_results": {"notes": ["Through its 8 O, Sr shares faces with 3 Sr and 3 Al, edges with 2 Al, and corners with 9 Sr and 3 Al. Through its 6 O, Al1 shares faces with 6 Sr, edges with 2 Sr, and corners with 6 Al (Al–O–Al 149 to 174°). Through its 4 O, Al2 shares edges with 2 Sr, and corners with 6 Sr and 4 Al (Al–O–Al 145 to 149°).", "No moments survive from a start with parallel spins.", "The band gap is direct, at Γ."]}, "run_times": {"relaxation_and_ground_state": ["The learned potential PET-MAD, first guess at the structure, which DFT may not use (18 atoms): 16 s on 4 vCPUs (Intel Xeon).", "r²SCAN single point, 2 runs (18 atoms): 12 s (36 k-points, spin-polarised) and 23 s (200 k-points) on 4 vCPUs.", "r²SCAN relaxation (18 atoms, 36 k-points, 5 steps): 10 s on 4 vCPUs (AMD EPYC 9R45).", "r²SCAN single point with band energies, 2 runs (18 atoms, 36 k-points): 16 s (bands at 4 k-points) and 37 s (bands at 62 k-points) on 4 vCPUs (Intel Xeon Platinum 8488C).", "Together these used 7.6 vCPU-minutes."]}}